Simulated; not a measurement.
{"formula": "Ag5Au2Zn12", "space_group": "C2/m", "property": "electric field gradients and quadrupole couplings", "method": {"name": "r²SCAN", "program": "dft", "known_error": "These runs use's own PAW data, which differ from the ground state's."}, "notes": ["The gradients are for atoms at rest. Vzz is the tensor's principal value of largest size. A coupling is the size of eQVzz/h, for the isotope's tabulated quadrupole moment Q (Stone, IAEA, INDC(NDS)-0833, 2021). A site's number counts its element's sites in the structure's order.", "Spin–orbit coupling is left out, which can move the gradients at and beside Au. In our tests it moved some heavy elements' by next to nothing, and Bi's in Bi₂Se₃ by over half."], "caution": "Some of these results are doubtful; see the notes after them.", "structure": {"cell": {"a": 12.25, "b": 8.222, "c": 5.925, "beta": 91.66}, "sites": [["Ag", "2a", 0, 0, 0], ["Ag", "4i", 0.2372, 0, 0.0335], ["Ag", "4i", 0.3213, 0, 0.5662], ["Au", "4h", 0, 0.2664, 0.5], ["Zn", "4i", 0.1104, 0, 0.4091], ["Zn", "4i", 0.4511, 0, 0.1953], ["Zn", "8j", 0.1051, 0.2729, 0.1148], ["Zn", "8j", 0.1884, 0.2311, 0.7114]], "relaxed_in": "r²SCAN", "starting_structure": "a calculated one from the Alexandria database"}, "values": {"sites": {"Ag1": {"Vzz_1e21_V_per_m2": -7.95, "asymmetry": 0.85}, "Ag2": {"Vzz_1e21_V_per_m2": -2.85, "asymmetry": 0.32}, "Ag3": {"Vzz_1e21_V_per_m2": 3.92, "asymmetry": 0.61}, "Au": {"Vzz_1e21_V_per_m2": 7.67, "asymmetry": 0.7, "Vzz_axis": "at 48° to its shortest bond (to Zn)", "isotope": "197Au", "quadrupole_coupling_size_MHz": 101, "highest_NQR_line_MHz": 54.8}, "Zn1": {"Vzz_1e21_V_per_m2": -1.48, "asymmetry": 0.98, "isotope": "67Zn", "quadrupole_coupling_size_MHz": 4.36, "highest_NQR_line_MHz": 1.16}, "Zn2": {"Vzz_1e21_V_per_m2": 1.58, "asymmetry": 0.52, "isotope": "67Zn", "quadrupole_coupling_size_MHz": 4.65, "highest_NQR_line_MHz": 1.33}, "Zn3": {"Vzz_1e21_V_per_m2": 2.39, "asymmetry": 0.52, "isotope": "67Zn", "quadrupole_coupling_size_MHz": 7.04, "highest_NQR_line_MHz": 2.02}, "Zn4": {"Vzz_1e21_V_per_m2": 4.27, "asymmetry": 0.86, "isotope": "67Zn", "quadrupole_coupling_size_MHz": 12.6, "highest_NQR_line_MHz": 3.41}}}, "ground_state": {"method": "r²SCAN", "program": "dft", "energy_above_hull_meV_per_atom": 50, "magnetic_order": "none"}, "notes_on_the_results": {"notes": ["At Au, a coarser mesh of k-points changes the gradient by 6%.", "By Löwdin's projections in the DFT code, Au's d orbitals hold 9.77 electrons, and dxy + dx²−y² − (dxz + dyz)/2 − dz² is −0.01, with z along the axis of Vzz. These counts move charge from anions to cations, so they compare only between sites with like neighbours, and to about 0.03 electron. A positive imbalance makes Vzz more positive, but uneven p orbitals, which aren't counted, often outweigh it.", "The gradient at Au is less sure than the known error says. Those of linear gold(I) were 11 to 38% too small, and those of square-planar gold(III) up to 1.9 mm/s off, most of all where the measured one is near zero.", "At Ag1, Ag2, Ag3, Zn1, Zn2, Zn3 and Zn4, a coarser mesh of k-points may change the gradient by up to a quarter, or by 0.04 × 10²¹ V/m² where it is small.", "Where the asymmetry is near 1, Vzz's sign and axis say little."]}, "run_times": {"this_property": ["r²SCAN single point with electric field gradients (19 atoms, 672 k-points): 57 s on 16 vCPUs (Intel Xeon).", "r²SCAN single point with electric field gradients on a coarser k-mesh as a check (19 atoms, 288 k-points): 1.9 min on 4 vCPUs (Intel Xeon).", "r²SCAN single point (19 atoms, 288 k-points): 74 s on 16 vCPUs (Intel Xeon).", "Together these used 42 vCPU-minutes."]}}